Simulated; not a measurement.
{"formula": "Ni3Al2", "space_group": "P6_3/mmc", "property": "plasma frequency and Fermi velocity", "method": {"name": "r²SCAN", "program": "The DFT code and BoltzTraP2 26.3.1", "known_error": "In our tests on 28 metals, its plasma frequencies missed the measured ones by 13% in the median and were mostly too high, most of all in the magnets Fe and FeSn, at 1.7 and 2.6 times the measured."}, "notes": ["BoltzTraP2 interpolated the bands from 1064 irreducible k-points. The sums over the Fermi surface are at 300 K, without spin–orbit coupling. The plasma frequency is Drude's, unscreened. All electrons are taken to have one mean free path λ, which isn't calculated. Correlations that make electrons heavier are left out."], "caution": "The crystal's structure or ground state is in some doubt; see the notes after the results.", "values": {"plasma_frequency_eV": 2.3, "rms_fermi_velocity_1e5_m_per_s": 3.33, "resistivity_times_mean_free_path_1e-16_ohm_m2": 34.9, "lowest_plasma_frequency_eV": 2.11, "highest_plasma_frequency_eV": 2.64, "resistivity_times_mean_free_path_along_best_axis_1e-16_ohm_m2": 30.7, "resistivity_times_mean_free_path_along_worst_axis_1e-16_ohm_m2": 37.4}, "structure": {"cell": {"a": 4.92, "c": 12.012}, "sites": [["Ni", "12k", 0.1658, 0.3316, 0.0868], ["Al", "2b", 0, 0, 0.25], ["Al", "2c", "1/3", "2/3", 0.25], ["Al", "4f", "1/3", "2/3", 0.5866]], "relaxed_in": "r²SCAN", "starting_structure": "a guess, made by putting other elements into a known structure and scaling its cell"}, "ground_state": {"method": "r²SCAN", "program": "dft", "energy_above_hull_meV_per_atom": 91, "magnetic_order": "none"}, "notes_on_the_results": {"notes": ["The plasma frequency is 2.11 eV in the ab plane and 2.64 along c, with a root mean square of 2.30. On their own k-mesh, these sums have 0.23 states per eV and atom at the Fermi level.", "The resistivity times λ is 37.4 × 10⁻¹⁶ Ω m² in the ab plane and 30.7 along c, with a harmonic mean of 34.9.", "The remaining notes are on the crystal's structure and ground state.", "Another structure of this formula, one from the Materials Project in space group P4/mmm, lies 31 meV per atom below the crystal."]}, "run_times": {"this_property": ["r²SCAN single point with band energies, 10 runs (20 atoms, 256 k-points): from 11 s (bands at 96 k-points) to 46 s (bands at 450 k-points) on 16 vCPUs, summing to 5.2 min.", "BoltzTraP2, band interpolation and Boltzmann transport, 5 runs (20 atoms, 12 bands): from 4 s (42 irreducible k-points) to 16 s (1,064 irreducible k-points) on 4 vCPUs (AMD EPYC), summing to 35 s.", "Together these used 85 vCPU-minutes."]}}